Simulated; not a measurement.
{"formula": "HfPt2", "space_group": "Cmcm", "property": "relaxed structure and formation energy", "method": {"name": "r²SCAN", "program": "our DFT code", "known_error": "On alloys and other crystals with few anions or none in our tests, it missed measured formation enthalpies by 0.05 eV per atom and volumes by 1.5% on average. Its competing phases and elements may have used any of our builds. Put on one zero, their energies agreed within 0.13 meV per atom in nine of ten, but about one magnetic run in fifty ended in another state."}, "notes": ["A learned potential took the relaxation's first steps, and DFT finished it. No distortion of lower symmetry was looked for, except any that an order of spins or orbitals brings, so the crystal may be unstable against one.", "The values with spin–orbit coupling rest on a further run, with no atom moved. All the others leave it out. In our tests on six compounds, our DFT code and VASP differed by 0.01 eV per atom on average in the coupling's effect on the formation energy.", "The hull is built from a list of measured and predicted phases of these elements, in the same method. Most of those were relaxed by a learned potential and then loosely by DFT, which in a few left the potential's cell as it was.", "In our tests the cohesive energies of 22 transition metals missed by 0.4 eV per atom on average, and a compound carries its elements' errors in proportion.", "The states at the Fermi level are averaged over about 0.1 eV.", "A label such as Pt1 counts that element's sites, in the structure's order.", "The formation energy is relative to hcp Hf and fcc Pt."], "values": {"formation_energy_eV_per_atom": -1.114, "energy_above_hull_meV_per_atom": 62, "cohesive_energy_eV_per_atom": 7.02, "band_gap_eV": 0.0, "states_at_fermi_level_per_eV_per_atom": 0.56, "unenhanced_sommerfeld_coefficient_mJ_per_K2_per_mol_of_atoms": 1.32, "density_g_per_cm3": 18.32, "volume_Å3_per_atom": 17.18, "magnetic_order": "none", "formation_energy_with_spin_orbit_eV_per_atom": -1.09, "band_gap_with_spin_orbit_eV": 0.0, "states_at_fermi_level_with_spin_orbit_per_eV_per_atom": 0.58, "dimensions_of_bonding": 3, "is_polar": false, "nearest_neighbours_Å": {"Hf–Pt": 2.71, "Pt–Pt": 2.73}, "neighbours": {"Hf": "11 Pt at 2.71 to 3.08 Å and 4 Hf at 3.63 Å", "Pt1": "6 Pt (2 at 2.73 and 4 at 2.79 Å) and 6 Hf (2 at 2.97 and 4 at 3.08 Å)", "Pt2": "5 Hf (2 at 2.71, 1 at 2.73 and 2 at 2.79 Å) and 4 Pt at 2.79 Å"}, "lowest_mixture_of_other_formulas": [{"formula": "Hf7Pt10", "space_group": "Cmce", "share_of_atoms": 0.515, "formation_energy_eV_per_atom": -1.201, "structure_is_by_analogy": true}, {"formula": "HfPt3", "space_group": "P6_3/mmc", "share_of_atoms": 0.485, "formation_energy_eV_per_atom": -1.15, "structure_is_from": "the Materials Project"}], "energy_above_that_mixture_meV_per_atom": 62}, "structure": {"cell": {"a": 4.393, "b": 8.611, "c": 5.45}, "sites": [["Hf", "4c", 0, 0.3061, 0.25], ["Pt", "4a", 0, 0, 0], ["Pt", "4c", 0, 0.6227, 0.25]], "relaxed_in": "r²SCAN", "before_relaxation": {"source": "a calculated one from the Alexandria database", "space_group": "Cmcm", "cell": {"a": 4.444, "b": 8.564, "c": 5.502}, "sites": [["Hf", "4c", 0, 0.308, 0.25], ["Pt", "4a", 0, 0, 0], ["Pt", "4c", 0, 0.6269, 0.25]]}}, "notes_on_the_results": {"notes": ["Another structure of this formula, one built by analogy with a form of HfPd₂, in space group I4/mmm, lies 6 meV per atom above the crystal.", "The relaxed crystal is itself among the listed phases, one from Alexandria.", "No lower state came from starting with parallel or opposed spins."]}, "run_times": {"relaxation_and_ground_state": ["The learned potential PET-MAD, first guess at the structure, which DFT may not use (6 atoms): 13 s on 4 vCPUs (AMD EPYC).", "Our DFT code, r²SCAN single point, 9 runs: from 5 s (6 atoms, 384 k-points, light settings) to 43 s (12 atoms, 160 k-points, spin-polarised, light settings) on 4 vCPUs, summing to 2.4 min.", "Our DFT code, r²SCAN single point, 3 runs (spin-polarised, light settings): from 4 s (6 atoms, 320 k-points) to 19 s (12 atoms, 192 k-points) on 16 vCPUs, summing to 34 s.", "Our DFT code, r²SCAN relaxation, 2 runs (6 atoms): 21 s (480 k-points, 6 steps) and 37 s (1,089 k-points, 4 steps) on 4 vCPUs (Intel Xeon Platinum 8488C).", "Our DFT code, r²SCAN single point with band energies (6 atoms, 480 k-points, bands at 333 k-points): 12 s on 4 vCPUs (AMD EPYC 9R45).", "Our DFT code, r²SCAN single point with density of states (6 atoms, 256 k-points, 2,048-point k-mesh for the density of states): 16 s on 4 vCPUs (Intel Xeon 6975P-C).", "Our DFT code, r²SCAN+SOC single point with density of states (6 atoms, 256 k-points, 2,048-point k-mesh for the density of states): 4 s on one H100 GPU.", "Together these used 25 vCPU-minutes and 4 s of an H100."]}}